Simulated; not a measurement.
{"material": "amorphous SiO₂/largely crystalline HfO₂ with an oxide layer of 75% Zr and 25% Gd", "family": "dipole layers between amorphous silica and largely crystalline hafnia", "design": {"dopant": "Gd", "codopant": "Zr", "share": 75}, "added_cations_1e14_per_cm2": {"Gd": 1.81, "Zr": 5.44}, "method": "Learned potentials made this structure. NEP89 quenched the two films, and PET-MAD relaxed them, and then, with every mass set to 25 u, melted the middle of the stack at 5000 K, held it at 3200 K for 4.5 ps, cooled it to 1400 K in 9 ps and then to 100 K, and relaxed it. r²SCAN in VASP at 420 eV (PAW, Γ point, dipole correction) then relaxed it for up to 12 steps, towards 0.12 eV/Å. Atoms tagged 0 stayed where the potentials put them, and those tagged 2 moved as one body. A threshold shift is the vacuum step of a blank, which is the same stack with a layer of HfO₂, less this stack's. The learned potential is poor for open 4f shells, so it melted Y in place of Gd, and only the DFT relaxation tells the two apart. There Gd is trivalent, with its 4f electrons held in the core, so their levels are left out of the gap. Our DFT code has no PAW file of Eu, Gd or Yb with 4f in the core, so VASP calculated these cells. The undoped ones are our DFT code's.", "check_against_measurements": "This method missed its check: for six elements, differences between mean shifts were 0.32 V off, where 0.25 was allowed and predicting no change gives 0.44. That supports a large change's direction, and not its size. The other quantities are unchecked. Measured with Gd alone, in other stacks: about −0.35 V from a cap of unknown dose, though +0.11 V without the gate's silicon overlayer (Caraveo-Frescas et al., Applied Physics Letters, 2012). No measured shift was compared for Zr.", "limits": "There is no silicon channel, gate metal or fixed charge, and the layer was put at the interface by hand. The potentials have no explicit long-range electrostatics. PET-MAD's energies favour large dipoles more than r²SCAN's do, so it probably exaggerates differences between layers. The slab's free faces can set its gap. The melt's height is fixed by an assumed volume for each oxide, which the added thickness mostly repeats.", "note": "This is one small glass. Its step scatters from glass to glass by 0.6 to 1.2 V, depending on the layer, so only the mean of many is a prediction. A state's shares are of its weight inside VASP's PAW spheres, and another division would give other shares.", "zero_of_the_shifts": "The blank only adds HfO₂ to HfO₂, which should shift nothing, yet its vacuum step lies 0.26 ± 0.05 V from that of the stack with no layer, for an unknown cause. So the zero of these shifts is unsure by about that much, and those from the blank were mostly more negative than the measured ones. This layer's mean shift is negative from the blank and positive from the stack with no layer, so the calculation doesn't show which way it moves a threshold.", "threshold_shift_of_all_cells_V": {"mean": -0.094, "standard_error": 0.072, "cells": 128, "mean_from_the_stack_with_no_layer": 0.171}, "r2SCAN": {"vacuum_step_hafnia_less_silica_eV": -1.293, "slab_gap_eV": 3.596, "highest_filled_state_shares": {"O": 0.91, "Si": 0.0, "Hf": 0.08, "Gd": 0.01, "Zr": 0.0}, "lowest_empty_state_shares": {"O": 0.26, "Si": 0.0, "Hf": 0.74, "Gd": 0.0, "Zr": 0.0}, "threshold_shift_V": -0.352, "largest_force_left_eV_per_angstrom": 0.212, "dopants": {"Gd": {"effective_coordination_number": 5.74, "oxygen_bond_angstrom": 2.312, "share_of_its_oxygens_on_Si": 0.17, "share_of_its_oxygens_on_Hf": 0.67}, "Zr": {"effective_coordination_number": 4.83, "oxygen_bond_angstrom": 2.056, "share_of_its_oxygens_on_Si": 0.41, "share_of_its_oxygens_on_Hf": 0.56}}, "Si_O_Si_bridges": 42, "oxygens_on_one_Si": 12, "O_O_bonds": 0}, "structure_from_the_learned_potentials": {"cell_angstrom": [10.5, 10.5, 29.0], "elements": "O O O O O O Si Si Si O O O Si O Si Si Si Si O O O O O Si O O O Si O O Si O O O Si O O O Si O O Si O O O O O Si Si O Si O O O O O Si O O Si O Si O Si Si Si O O Si O O O O Hf Hf O Hf Hf O O Hf O O O Hf O O O O O O O Hf O Hf O O O O O Hf Hf O O O Hf Hf Hf O Hf O Hf O O O Hf O Hf O O O O O Hf O O O O O Hf O O Hf O Hf O O O Hf O O Hf Hf O Gd O O O Gd O O O O O O Zr O Zr Zr O O O O Zr Zr Zr O", "tags": "11001100000011010001100001110101101101101100000100001011100001010101011112222112122221212122212121222122211211112112121221211112221211111111221211111111111111111111111", "positions_angstrom": [[7.416, 10.092, 13.242], [3.466, 5.657, 10.846], [2.245, 6.961, 5.939], [9.739, 0.756, 5.153], [10.454, 9.646, 12.333], [6.565, 9.693, 10.287], [4.377, 3.445, 6.721], [8.325, 4.834, 6.501], [2.793, 5.748, 6.868], [3.972, 4.904, 6.088], [1.731, 2.239, 8.791], [9.006, 8.667, 5.48], [5.75, 8.556, 11.127], [3.824, 7.046, 13.073], [6.05, 4.673, 8.729], [0.016, 9.632, 13.974], [5.438, 9.182, 6.557], [8.047, 7.608, 6.278], [8.058, 1.578, 6.924], [3.648, 2.248, 15.442], [4.466, 7.991, 10.289], [2.16, 9.079, 7.69], [0.265, 2.458, 6.729], [9.608, 6.411, 8.512], [4.755, 3.789, 8.281], [6.981, 3.774, 9.765], [6.932, 6.9, 14.72], [0.911, 10.247, 11.193], [3.973, 8.956, 5.882], [9.423, 2.613, 9.752], [6.451, 1.424, 6.801], [7.801, 2.16, 11.913], [3.891, 1.29, 12.88], [10.213, 9.863, 7.36], [10.187, 5.164, 11.291], [0.205, 5.873, 12.635], [1.187, 9.284, 5.282], [5.645, 6.061, 9.355], [4.495, 1.229, 14.413], [9.506, 5.06, 7.614], [9.697, 6.145, 10.087], [4.005, 5.532, 12.41], [5.422, 9.258, 8.2], [1.712, 4.614, 7.339], [3.032, 2.526, 6.607], [6.487, 8.022, 6.151], [5.645, 2.652, 6.089], [4.116, 6.547, 9.632], [9.346, 2.083, 6.063], [3.34, 6.514, 8.18], [2.411, 8.58, 6.154], [6.914, 4.845, 7.348], [6.592, 7.65, 12.137], [8.411, 7.38, 7.886], [0.568, 9.534, 9.797], [2.441, 9.943, 11.621], [0.566, 2.572, 10.023], [0.404, 7.352, 8.283], [8.251, 6.157, 5.564], [1.647, 2.975, 7.362], [6.047, 0.08, 5.998], [3.872, 0.153, 11.727], [5.942, 1.275, 8.334], [8.177, 3.18, 10.709], [10.173, 9.781, 5.739], [5.57, 10.492, 9.249], [8.738, 3.546, 5.58], [4.368, 0.538, 10.228], [0.667, 8.96, 8.304], [0.768, 4.049, 10.714], [0.795, 1.363, 11.073], [4.567, 10.109, 14.816], [7.156, 1.73, 19.066], [2.058, 4.458, 22.315], [9.055, 4.452, 22.321], [0.306, 0.317, 22.023], [0.312, 7.042, 23.416], [7.41, 10.372, 19.638], [10.106, 9.306, 17.47], [7.309, 5.567, 22.036], [1.159, 6.938, 20.258], [7.309, 0.318, 22.03], [5.561, 5.898, 23.847], [0.291, 3.039, 21.832], [3.808, 1.789, 23.416], [8.952, 4.313, 20.062], [2.056, 0.649, 23.833], [1.843, 8.972, 20.033], [5.555, 3.086, 23.8], [2.974, 6.692, 19.367], [2.066, 8.342, 23.779], [3.825, 8.291, 21.828], [0.302, 1.79, 23.415], [7.317, 9.475, 17.957], [3.816, 7.044, 23.416], [4.691, 2.916, 18.464], [9.062, 8.339, 23.793], [9.81, 6.419, 16.349], [2.062, 5.902, 23.839], [2.05, 3.088, 23.782], [5.562, 9.704, 22.312], [0.535, 10.368, 18.84], [9.058, 0.644, 23.841], [3.811, 0.318, 22.021], [5.566, 8.34, 23.791], [9.077, 5.46, 18.046], [7.071, 3.555, 19.713], [5.561, 4.453, 22.324], [5.172, 7.679, 18.136], [3.665, 4.579, 18.97], [1.837, 4.659, 20.198], [6.19, 8.723, 13.909], [5.553, 0.644, 23.839], [9.982, 1.55, 18.693], [10.197, 6.733, 19.123], [7.305, 1.79, 23.423], [7.228, 4.398, 17.888], [9.057, 9.703, 22.314], [1.563, 9.29, 14.395], [9.064, 5.896, 23.845], [3.816, 3.039, 21.835], [4.749, 7.801, 15.639], [3.813, 5.566, 22.031], [3.266, 1.442, 17.887], [4.072, 5.222, 17.058], [5.44, 4.635, 20.197], [5.573, 9.647, 20.205], [9.049, 3.087, 23.799], [7.304, 3.037, 21.838], [2.06, 9.708, 22.308], [9.25, 9.872, 20.184], [0.308, 5.564, 22.03], [3.95, 8.487, 19.543], [1.962, 1.386, 19.588], [0.676, 3.025, 19.396], [5.954, 4.6, 15.334], [10.24, 3.905, 17.73], [3.59, 9.828, 18.132], [5.844, 6.291, 16.612], [1.491, 0.775, 17.101], [0.306, 8.289, 21.83], [7.314, 7.044, 23.422], [8.743, 8.341, 16.476], [7.315, 8.288, 21.833], [10.365, 2.068, 16.308], [7.612, 6.854, 17.404], [3.251, 4.54, 13.47], [2.256, 3.369, 17.96], [6.365, 2.671, 16.606], [9.612, 8.45, 14.619], [7.075, 9.273, 15.624], [8.801, 4.569, 14.34], [6.016, 1.816, 14.419], [2.047, 6.296, 15.207], [8.251, 2.046, 15.745], [7.986, 1.325, 13.776], [9.976, 0.628, 14.412], [2.945, 4.271, 15.398], [0.002, 5.545, 14.658], [4.92, 9.494, 12.262], [0.998, 3.823, 15.213], [8.741, 4.446, 11.615], [5.198, 0.9, 17.096], [7.022, 5.218, 13.719], [5.47, 9.475, 16.948], [2.959, 7.921, 14.608], [5.539, 5.027, 12.395]]}, "structure_after_r2SCAN": {"cell_angstrom": [10.5, 10.5, 29.0], "elements": "O O O O O O Si Si Si O O O Si O Si Si Si Si O O O O O Si O O O Si O O Si O O O Si O O O Si O O Si O O O O O Si Si O Si O O O O O Si O O Si O Si O Si Si Si O O Si O O O O Hf Hf O Hf Hf O O Hf O O O Hf O O O O O O O Hf O Hf O O O O O Hf Hf O O O Hf Hf Hf O Hf O Hf O O O Hf O Hf O O O O O Hf O O O O O Hf O O Hf O Hf O O O Hf O O Hf Hf O Gd O O O Gd O O O O O O Zr O Zr Zr O O O O Zr Zr Zr O", "tags": "11001100000011010001100001110101101101101100000100001011100001010101011112222112122221212122212121222122211211112112121221211112221211111111221211111111111111111111111", "positions_angstrom": [[7.296, 10.142, 13.013], [3.32, 5.644, 10.784], [2.245, 6.961, 5.939], [9.739, 0.756, 5.153], [10.333, 9.7, 12.249], [6.503, 9.664, 10.311], [4.377, 3.445, 6.721], [8.325, 4.834, 6.501], [2.793, 5.748, 6.868], [3.972, 4.904, 6.088], [1.731, 2.239, 8.791], [9.006, 8.667, 5.48], [5.662, 8.54, 11.138], [3.651, 7.052, 12.993], [6.05, 4.673, 8.729], [-0.127, 9.71, 13.881], [5.438, 9.182, 6.557], [8.047, 7.608, 6.278], [8.058, 1.578, 6.924], [3.484, 2.398, 15.33], [4.408, 7.969, 10.28], [2.16, 9.079, 7.69], [0.265, 2.458, 6.729], [9.608, 6.411, 8.512], [4.755, 3.789, 8.281], [7.008, 3.79, 9.722], [6.889, 7.226, 14.785], [0.84, 10.276, 11.154], [3.973, 8.956, 5.882], [9.451, 2.608, 9.651], [6.451, 1.424, 6.801], [7.766, 2.102, 11.734], [3.716, 1.358, 12.75], [10.213, 9.863, 7.36], [10.204, 5.172, 11.245], [0.222, 5.971, 12.529], [1.187, 9.284, 5.282], [5.609, 6.034, 9.392], [4.318, 1.393, 14.278], [9.506, 5.06, 7.614], [9.645, 6.161, 10.078], [3.822, 5.525, 12.361], [5.422, 9.258, 8.2], [1.712, 4.614, 7.339], [3.032, 2.526, 6.607], [6.487, 8.022, 6.151], [5.645, 2.652, 6.089], [4.071, 6.52, 9.633], [9.346, 2.083, 6.063], [3.34, 6.514, 8.18], [2.411, 8.58, 6.154], [6.914, 4.845, 7.348], [6.453, 7.614, 12.202], [8.411, 7.38, 7.886], [0.517, 9.561, 9.765], [2.359, 9.915, 11.571], [0.575, 2.588, 9.994], [0.404, 7.352, 8.283], [8.251, 6.157, 5.564], [1.647, 2.975, 7.362], [6.047, 0.08, 5.998], [3.766, 0.168, 11.658], [5.942, 1.275, 8.334], [8.211, 3.166, 10.614], [10.173, 9.781, 5.739], [5.552, 10.49, 9.247], [8.738, 3.546, 5.58], [4.313, 0.528, 10.175], [0.667, 8.96, 8.304], [0.787, 4.074, 10.649], [0.779, 1.395, 11.062], [4.424, 10.29, 14.726], [7.025, 2.03, 18.762], [1.832, 4.772, 22.019], [8.829, 4.766, 22.025], [0.08, 0.63, 21.728], [0.085, 7.355, 23.121], [7.199, 10.682, 19.395], [9.925, 9.556, 17.238], [7.083, 5.881, 21.74], [0.957, 7.244, 20.017], [7.083, 0.632, 21.734], [5.334, 6.212, 23.552], [0.064, 3.352, 21.536], [3.581, 2.102, 23.12], [8.641, 4.643, 19.815], [1.83, 0.962, 23.538], [1.638, 9.269, 19.77], [5.329, 3.4, 23.505], [2.749, 6.968, 19.126], [1.84, 8.655, 23.484], [3.599, 8.604, 21.532], [0.076, 2.104, 23.12], [7.148, 9.696, 17.785], [3.59, 7.357, 23.12], [4.498, 3.152, 18.346], [8.836, 8.652, 23.498], [9.612, 6.661, 16.257], [1.836, 6.215, 23.544], [1.823, 3.402, 23.486], [5.335, 10.017, 22.016], [0.38, 10.627, 18.57], [8.832, 0.957, 23.545], [3.584, 0.632, 21.726], [5.34, 8.654, 23.495], [8.866, 5.72, 17.911], [6.794, 3.823, 19.434], [5.335, 4.766, 22.028], [4.994, 7.924, 17.981], [3.471, 4.844, 18.777], [1.633, 4.908, 19.919], [6.077, 8.925, 13.892], [5.326, 0.957, 23.543], [9.837, 1.808, 18.425], [9.988, 7.02, 18.936], [7.079, 2.103, 23.127], [6.967, 4.719, 17.629], [8.831, 10.016, 22.018], [1.422, 9.417, 14.321], [8.838, 6.21, 23.549], [3.589, 3.353, 21.539], [4.638, 7.992, 15.49], [3.587, 5.879, 21.735], [3.133, 1.68, 17.639], [3.944, 5.455, 16.915], [5.221, 4.985, 19.928], [5.343, 9.98, 19.929], [8.822, 3.4, 23.503], [7.077, 3.35, 21.542], [1.833, 10.021, 22.012], [9.028, 10.191, 19.93], [0.081, 5.878, 21.734], [3.747, 8.743, 19.306], [1.797, 1.685, 19.324], [0.516, 3.28, 19.131], [5.795, 4.932, 15.117], [10.051, 4.185, 17.56], [3.414, 10.07, 17.891], [5.752, 6.478, 16.526], [1.35, 0.974, 16.895], [0.079, 8.603, 21.535], [7.087, 7.357, 23.127], [8.538, 8.558, 16.327], [7.089, 8.601, 21.537], [10.188, 2.288, 16.099], [7.452, 7.158, 17.376], [3.06, 4.568, 13.427], [2.104, 3.637, 17.616], [6.203, 2.935, 16.332], [9.476, 8.495, 14.472], [6.979, 9.685, 15.476], [8.581, 4.98, 14.137], [5.84, 1.957, 14.21], [1.899, 6.466, 15.142], [8.091, 2.32, 15.475], [7.816, 1.38, 13.613], [9.78, 0.687, 14.301], [2.69, 4.462, 15.38], [-0.191, 5.845, 14.542], [4.798, 9.503, 12.234], [0.743, 4.077, 15.061], [8.813, 4.37, 11.555], [5.063, 1.144, 16.959], [6.834, 5.655, 13.517], [5.3, 9.712, 16.806], [2.846, 8.054, 14.485], [5.368, 5.049, 12.3]]}, "run_times": ["melt and quench of 2 cells with the learned potential PET-MAD, 64 runs (167 atoms): 2,199 to 8,080 s each on 4 vCPUs (AMD EPYC, Intel Xeon).", "r²SCAN relaxation in VASP, 128 runs (167 atoms): 835 to 5,429 s each on 16 vCPUs (AMD EPYC, Intel Xeon).", "HSE06 single point in VASP, 4 runs (167 atoms): 1,705 to 3,071 s each on 16 vCPUs (AMD EPYC, Intel Xeon)."]}